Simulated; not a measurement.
{"step": "Al(CH3)* + H* → Al* + CH4*", "face": "W(110)", "about": "Part of a network of reactions for the thermal atomic layer deposition of W on itself. The slab was cut from the crystal at rev-vdW-DF2's lattice (a = 3.172 Å), and is 6.7 Å thick, with its lowest 50% of atoms held. In rev-vdW-DF2's tests of this slab with Cl, CO and an adatom, a finer k-mesh than the energies' moved an energy of adsorption by up to 0.04 eV (2.1%), a wider cell (where the site was the same) by 0.010 eV (0.5%), and more held layers by 0.02 eV (0.8%), where the percentages are of those energies' mean size.", "method": "Plane-wave PAW DFT in our DFT code. rev-vdW-DF2 made the structures and vibrations, from starts that learned potentials proposed, and r²SCAN+rVV10, optB88-vdW and RPBE are single points on those structures. optB88-vdW is close kin to rev-vdW-DF2, so their agreement shows little, and RPBE has no dispersion, so it binds large fragments too weakly. A star marks what is adsorbed. Each fragment is alone in its cell on a clean face, where a film that grows is crowded and rough. Energies are electronic, with no zero-point energy unless they say so. The slab is W64, with its lowest 32 atoms held, in a cell of 1.14 nm² by 27.5 Å, with a dipole correction. Its k-mesh is 3×3 for structures and 3×3 for energies, which are extrapolated from a Gaussian smearing of 0.2 eV. Each energy had a search for lower electronic states. rev-vdW-DF2's also tested for a magnet, and the other methods have spin only where it found one. Wavenumbers are with the slab held still, so by the reduced mass the stretch of a bond to one of its atoms is too low, by up to about half where that atom is much the lighter. Reactants and products are each at their lowest found, and apart, from runs that aren't among those timed here. Atoms count as bonded within 1.22 times the sum of their covalent radii plus 0.1 Å, and hollows of different stacking aren't told apart.", "search": "The learned potential PET-MAD began 18 scans and 40 guesses with the bonds half made, and refined the lowest, which it also tried at 24 other places. Another learned potential climbed from 32 copies of the lowest tops. DFT tried 3 of the lowest paths, and a lower one may exist. Moves between sites and conformers are taken to be faster than the step. One calculator jumped between all these structures, which is the likely cause of any warning on its trajectory's energy.", "known_errors": ["Against 15 barriers of small molecules on Ru, Rh, Ir and NiAl, derived from measurements (three are those of functionals that match molecular beams, one of them RPBE), the mean absolute error was 0.41 eV (46% of the mean size) in rev-vdW-DF2, 0.50 (55%) in r²SCAN+rVV10, 0.35 (39%) in optB88-vdW and 0.16 (18%) in RPBE. On average rev-vdW-DF2 put the 7 from the gas 0.56 eV (77%) too low, the 5 splittings on the surface 0.29 eV (31%) too low and the 3 recombinations 0.28 eV (22%) too high. In rev-vdW-DF2, 29 differences between them of over 0.2 eV (0.87 on average) were 58% off, and 86% had the right sign. So rev-vdW-DF2 missed our pass mark (0.2 eV and 25%, with differences under 50% off and 85% right in sign). RPBE met it. Trends between faces are barely tested. No measured case had a halogen, a precursor or a large ligand, or was on Mo or a silicide.", "In all 26 whole reactions that were checked against tabulated enthalpies (of metal halides, carbonyls and RuO₄), all four methods put the way from the gaseous precursor to the film too far uphill, by a mean 1.6 to 1.9 eV a molecule (47% to 57% of the mean size). Their spread doesn't show this error, and how it's shared among the steps is unknown.", "A random 162 steps were searched again on PET-MAD alone, about three times as hard and from another seed. In rev-vdW-DF2 its top was over 0.1 eV lower (about 14% of a typical barrier) in 24, and that much higher in 11. Only 10 of the lower ones were converged saddles that lead to the products, and those were at most 0.5 eV lower.", "As a test of the program alone, VASP made r²SCAN+rVV10 single points on the same structures for 1099 steps of smaller fragments without spin. Its barriers differed from our DFT code's by a mean 0.004 eV (0.6% of their mean size), and by at most 0.03."], "outcome": "The top is a saddle that was converged on DFT's forces, with a negative curvature along its mode. DFT relaxations from its two sides gave the structures before and after it. Those could stop at 0.05 eV/Å, so either may be a shelf and no true minimum.", "top_above_the_reactants_eV": {"rev-vdW-DF2": 1.96, "r²SCAN+rVV10": 2.1, "optB88-vdW": 2.0, "RPBE": 2.04, "range": "0.14 eV, 7% of their mean size (0.14 eV without RPBE)"}, "reaction_energy_eV": {"rev-vdW-DF2": 0.79, "r²SCAN+rVV10": 0.98, "optB88-vdW": 0.75, "RPBE": 0.78, "range": "0.23 eV, 28% of their mean size (0.23 eV without RPBE)", "signs": "agree"}, "rates": {"about": "By transition-state theory, at kT/h over the highest in free energy of the top and the two sides, with no tunnelling, diffusion or count of equivalent paths. Where two fragments meet, a constant is per site, and is to be multiplied by both coverages. The adsorbate's atoms vibrate harmonically on a rigid slab, with imaginary modes and those under 50 cm⁻¹ raised to that, which understates the entropy of what is loosely bound.", "°C": [200, 300, 400], "forward": {"rev-vdW-DF2_zero_point_change_to_the_top_eV": -0.04, "rev-vdW-DF2_prefactor_over_the_top_at_300_°C_per_s": "4.5e+12", "log10_rate_constant_per_s": {"rev-vdW-DF2": [-7.9, -4.2, -1.7], "r²SCAN+rVV10": [-9.3, -5.4, -2.7], "optB88-vdW": [-8.3, -4.6, -2.0], "RPBE": [-8.6, -4.9, -2.2], "range": [1.4, 1.2, 1.0], "range_without_RPBE": [1.4, 1.2, 1.0]}}, "backward": {"rev-vdW-DF2_zero_point_change_to_the_top_eV": -0.14, "rev-vdW-DF2_prefactor_over_the_top_at_300_°C_per_s": "6.1e+10", "log10_rate_constant_per_s": {"rev-vdW-DF2": [-0.1, 1.8, 3.1], "r²SCAN+rVV10": [0.5, 2.3, 3.5], "optB88-vdW": [-1.0, 1.0, 2.5], "RPBE": [-1.1, 1.0, 2.4], "range": [1.6, 1.3, 1.1], "range_without_RPBE": [1.5, 1.3, 1.0]}}}, "in_rev-vdW-DF2": {"apart": {"Al(CH3)*": "Al to 4 W", "H*": "H to 3 W", "Al*": "Al to 4 W", "CH4*": "no bond to the slab"}, "along_the_path": {"before": {"eV_against_the_top_on_the_structures_mesh": -1.83, "parting_Al1–C2_Å": 1.96, "forming_C2–H6_Å": 3.0, "bonded": "Al to 4 W; H to 1 W"}, "top": {"eV_against_the_top_on_the_structures_mesh": 0.0, "parting_Al1–C2_Å": 2.14, "forming_C2–H6_Å": 1.49, "bonded": "Al to 4 W"}, "after": {"eV_against_the_top_on_the_structures_mesh": -1.11, "parting_Al1–C2_Å": 3.54, "forming_C2–H6_Å": 1.1, "bonded": "Al to 4 W"}}, "at_the_top": {"bonds_to_the_slab_Å": {"Al1–W(s)": [2.55, 2.62, 2.94, 2.99]}, "own_bonds_Å": {"Al1–C2": 2.14, "C2–H3": 1.1, "C2–H4": 1.1, "C2–H5": 1.1, "Al1–H6": 1.73}, "bader_charge_e": 0.6, "bader_charges_e": {"Al1": 1.11, "C2": -0.49, "H3": 0.07, "H4": 0.04, "H5": 0.04, "H6": -0.16}, "work_function_eV": {"clean": 5.02, "with_it": 4.34}, "d_band_centre_of_the_bonded_atoms_when_clean_eV": 0.0, "largest_move_of_a_slab_atom_Å": 0.08, "wavenumbers_cm-1": "1389i 47 84 114 119 210 256 314 474 768 780 1132 1333 1394 1557 2918 3007 3027", "structure_Å": "Al1 0.00 0.00 2.00; C2 -0.64 -1.14 3.70; H3 -1.20 -2.08 3.82; H4 0.35 -1.28 4.16; H5 -1.22 -0.35 4.19; H6 -0.86 -1.48 2.27; W(s) 1.83 -1.33 0.04; W(s) 0.96 1.29 0.02; W(s) -0.96 -1.41 0.01; W(s) -1.82 1.24 0.05"}}, "run_times": ["a search for a fragment's poses with the learned potential PET-MAD (69 atoms): 137 s on 16 vCPUs (Intel Xeon).", "a search for a step's saddles with the learned potential PET-MAD (70 atoms): 1,268 s on 16 vCPUs (AMD EPYC).", "rev-vdW-DF2 search for a saddle and its ends in our DFT code, with the learned potential PET-MAD choosing the steps (70 atoms): 1,760 s on 16 vCPUs (AMD EPYC).", "rev-vdW-DF2 relaxation of a slab in our DFT code (64 atoms): 78 s on 16 vCPUs (Intel Xeon).", "rev-vdW-DF2 single point on a slab in our DFT code, with a search for lower electronic states, 3 runs (64 to 70 atoms): 57 to 748 s each on 16 vCPUs (AMD EPYC, Intel Xeon).", "r²SCAN+rVV10 single point on a slab in our DFT code, with a search for lower electronic states, 2 runs (64 to 70 atoms): 180 to 232 s each on 16 vCPUs (AMD EPYC, Intel Xeon).", "optB88-vdW single point on a slab in our DFT code, with a search for lower electronic states, 2 runs (64 to 70 atoms): 48 to 241 s each on 16 vCPUs (AMD EPYC, Intel Xeon).", "RPBE single point on a slab in our DFT code, with a search for lower electronic states, 2 runs (64 to 70 atoms): 55 to 58 s each on 16 vCPUs (AMD EPYC, Intel Xeon).", "searches for saddles and their ends with a learned potential, and not DFT (70 atoms): 19 s on one shared H100.", "rev-vdW-DF2 force constants of an adsorbate by finite differences in our DFT code (70 atoms): 1,805 s on 16 vCPUs (AMD EPYC)."]}